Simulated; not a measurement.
{"material": "HfO2 with Y on 6.25% of the cation sites, Si on 3.12% of the cation sites and compensating vacancies on 1.56% of the O sites, stress-free", "wanted": "its permittivity, stiffness and piezoelectric constants", "series": ["Fluorite oxides with 2 Y on cation sites, 1 Si on cation sites and 1 anion vacancy, in a cell of 32 formula units, stress-free: the host changes", "HfO2 with 2 X on cation sites, 1 Si on cation sites and 1 anion vacancy, in a cell of 32 formula units, stress-free: the element X changes", "HfO2 with 2 Y on cation sites, 1 X on cation sites and 1 anion vacancy, in a cell of 32 formula units, stress-free: the element X changes", "HfO2 with 2n Y on cation sites, n Si on cation sites and n anion vacancies, in a cell of 32 formula units, stress-free: the number n changes"], "method": "Plane-wave PAW DFT in our DFT code, at 0 K, in a neutral periodic cell of 32 formula units, Hf29Y2SiO63, with a smooth cutoff centred at 570 eV (510 in HSE06). Structures were searched with the learned potential PET-MAD, and relaxed on the forces of r²SCAN+rVV10. The cations are in one fixed quasi-random arrangement. Vacancies and guest anions are on the lowest sites that a search of each stress-free phase found. The search for the tetragonal phase leans against forms in which Hf and Zr lose their eighth bond, so such a form can lie lower. The cell's edges are relaxed and its angles held, but for the monoclinic one. Values in r²SCAN, PBEsol, LDA and HSE06 are each relaxed again in that functional, on its own lattice. Gaps are between the last filled and the first empty level on four k-points that include Γ, after a search for lower electronic states. Optical permittivities and Born charges are by perturbation theory, on k-points that our DFT code refines. The ions' harmonic response, the stiffness and the Berry phases are by finite differences on the k-point (¼, ¼, ¼), and in HSE06 on those four points.", "definitions": "Permittivities are relative and at fixed strain, stiffnesses are at fixed field, and piezoelectric constants are the proper ones. All are those of one domain, with no part from moving walls, hopping defects or a change of phase. Axes 1, 2 and 3 are x, y and z, which lie along or near each cell's a, b and c. In the polar phase a is the long axis, and c points along the polarisation as counted from the fluorite structure. The tetragonal phase has a cell like the fluorite's, and its fourfold axis is that of its largest shift, which is usually a. d33f is along c, with the plane across it clamped. A mean is a third of the trace. The effective polar frequency is that at which one vibration with all the Born charges' strength would give the ions' part of the permittivity. The shifts are means along axis 3, for a field or a strain along it, and linearity is tested only there. Coordinations are Hoppe's effective ones.", "known_errors": ["Mean errors of r²SCAN+rVV10 against measurements at room temperature, with marks that were set beforehand: monoclinic and polar fluorites' static permittivity, 17% on 4 values (mark 25%); bulk yttria-stabilised zirconia's static permittivity, 21% on 4 values (mark 20%) and 44% on 1 change with doping, which misses; doped tetragonal and cubic films' static permittivity, 41% on 6 values (mark 25%), which misses; yttria-stabilised zirconia's optical permittivity, 9% on 1 value (mark 10%).", "For HfO2 and its alloys alone, the sizes were off by these amounts: static permittivity −31 to +145% (8 values).", "For ZrO2 and its alloys alone, the sizes were off by these amounts: static permittivity −11 to +27% (6 values); optical permittivity +9% (1 value).", "Laboratories differ by up to about half on these permittivities. Stiffnesses, piezoelectric constants, strained films and uncompensated vacancies weren't checked against measurements.", "Against denser k-meshes, in one or two doped cells, the semilocal permittivities, stiffnesses and e33 moved by 0.2% at most, and the shears' e by under 2%, but the one k-point splits tetragonal HfO2's two equal principal values by up to 6%.", "In 16 polar cells VASP, along our DFT code's patterns of shifts, differed on average by 2.9% in the ions' part of ε33, 3.7% in e33 and 0.6% in C33.", "In 3 doped hafnias, the standard deviation between two or three quasi-random arrangements was 0 to 2% in the monoclinic phase's mean static permittivity, 1 to 5% in the polar one's, 18 to 39% in the tetragonal one's and 7 to 43% in e33.", "In 5 doped zirconias, the standard deviation between two or three quasi-random arrangements was 0 to 1% in the monoclinic phase's mean static permittivity, 1 to 10% in the polar one's, 2 to 7% in the tetragonal one's and 3 to 32% in e33."], "doubts": ["Some of these results are doubtful; see the notes after them."], "phases": {"polar orthorhombic (Pca2₁)": {"mean_static_permittivity": {"r²SCAN+rVV10": 21.5, "r²SCAN": 21.9, "PBEsol": 22.7, "LDA": 22.1, "HSE06": 21.0}, "static_permittivity_11_22_33": {"r²SCAN+rVV10": [18.7, 22.8, 23.1], "r²SCAN": [19.0, 23.5, 23.3], "PBEsol": [19.8, 24.4, 23.9], "LDA": [19.2, 23.4, 23.6], "HSE06": [18.2, 22.4, 22.5]}, "mean_optical_permittivity": {"r²SCAN+rVV10": 4.61, "r²SCAN": 4.59, "PBEsol": 5.01, "LDA": 5.03, "HSE06": 4.31}, "e33_C_per_m2": {"r²SCAN+rVV10": -0.85, "r²SCAN": -0.83, "PBEsol": -0.83, "LDA": -0.83, "HSE06": -0.88}, "e31_C_per_m2": {"r²SCAN+rVV10": -0.89, "r²SCAN": -1.18, "PBEsol": -0.92, "LDA": -0.54, "HSE06": -1.22}, "e32_C_per_m2": {"r²SCAN+rVV10": -0.98, "r²SCAN": -1.01, "PBEsol": -0.97, "LDA": -0.91, "HSE06": -1.0}, "e15_C_per_m2": {"r²SCAN+rVV10": 0.01, "r²SCAN": -0.08, "PBEsol": -0.01, "LDA": 0.13, "HSE06": -0.11}, "e24_C_per_m2": {"r²SCAN+rVV10": 0.68, "r²SCAN": 0.63, "PBEsol": 0.68, "LDA": 0.78, "HSE06": 0.55}, "d33_pm_per_V": {"r²SCAN+rVV10": -1.2, "r²SCAN": -0.9, "PBEsol": -1.1, "LDA": -1.3, "HSE06": -1.0}, "d31_pm_per_V": {"r²SCAN+rVV10": -1.2, "r²SCAN": -2.4, "PBEsol": -1.4, "LDA": 0.2, "HSE06": -2.7}, "d32_pm_per_V": {"r²SCAN+rVV10": -1.7, "r²SCAN": -1.5, "PBEsol": -1.8, "LDA": -1.9, "HSE06": -1.4}, "d15_pm_per_V": {"r²SCAN+rVV10": 0.8, "r²SCAN": -0.5, "PBEsol": 0.5, "LDA": 2.9, "HSE06": -1.0}, "d24_pm_per_V": {"r²SCAN+rVV10": 9.3, "r²SCAN": 8.5, "PBEsol": 9.8, "LDA": 11.8, "HSE06": 7.2}, "d33f_pm_per_V": {"r²SCAN+rVV10": -2.06, "r²SCAN": -2.04, "PBEsol": -2.12, "LDA": -1.9, "HSE06": -2.16}, "C11_C22_C33_GPa": {"r²SCAN+rVV10": [358, 384, 391], "r²SCAN": [340, 379, 390], "PBEsol": [341, 364, 373], "LDA": [369, 387, 388], "HSE06": [333, 381, 393]}, "C23_C13_C12_GPa": {"r²SCAN+rVV10": [129, 118, 140], "r²SCAN": [127, 110, 130], "PBEsol": [124, 114, 133], "LDA": [133, 127, 150], "HSE06": [125, 104, 125]}, "C44_C55_C66_GPa": {"r²SCAN+rVV10": [80, 77, 117], "r²SCAN": [80, 73, 113], "PBEsol": [75, 72, 110], "LDA": [75, 77, 119], "HSE06": [83, 72, 112]}, "Hill_bulk_and_shear_moduli_GPa": {"r²SCAN+rVV10": [211, 101], "r²SCAN": [203, 100], "PBEsol": [201, 95], "LDA": [216, 99], "HSE06": [200, 100]}, "gap_eV": {"r²SCAN+rVV10": 4.46, "r²SCAN": 4.52, "PBEsol": 3.94, "LDA": 3.9, "HSE06": 5.66}, "lattice_constants_A": {"r²SCAN+rVV10": [5.238, 5.037, 5.067], "r²SCAN": [5.256, 5.049, 5.081], "PBEsol": [5.235, 5.035, 5.065], "LDA": [5.185, 4.993, 5.021], "HSE06": [5.254, 5.053, 5.083]}, "what_explains_them_in_r²SCAN+rVV10": {"volume_per_cation_site_A3": 33.43, "density_g_per_cm3": 9.92, "by_element": {"Y": {"coordination": 6.7, "bond_A": 2.258, "bader_charge_e": 2.25, "mean_born_charge_e": 3.99, "shift_against_O_pm_per_MV_per_cm": 0.9, "shift_against_O_pm_per_percent_of_strain": -1.14}, "Hf": {"coordination": 6.6, "bond_A": 2.125, "bader_charge_e": 2.73, "mean_born_charge_e": 5.17, "shift_against_O_pm_per_MV_per_cm": 0.81, "shift_against_O_pm_per_percent_of_strain": -0.65}, "Si": {"coordination": 4.0, "bond_A": 1.678, "bader_charge_e": 3.3, "mean_born_charge_e": 3.87, "shift_against_O_pm_per_MV_per_cm": -0.28, "shift_against_O_pm_per_percent_of_strain": -2.05}, "O": {"coordination": 3.2, "bond_A": 2.099, "bader_charge_e": -1.38, "mean_born_charge_e": -2.57}}, "largest_shear_stress_that_the_held_shape_leaves_GPa": 0.9, "anions'_mean_polar_shift_A": 0.254, "vacancies'_and_guest_anions'_sites": [{"what": "anion vacancy", "bonded_sites": ["Hf", "Hf", "Si"], "nearest_dopant_A": 2.1}], "effective_polar_frequency_per_cm": 300, "ions'_part_of_the_permittivity_33": {"linear": 18.5, "between fields of ±1 MV/cm": 18.6}, "with_the_ions_clamped": {"e33_C_per_m2": 0.57, "C33_GPa": 450}, "ions'_part_of_e33_C_per_m2": {"linear": -1.42, "between strains of ±0.5%": -1.42}}}, "tetragonal (P4₂/nmc)": {"mean_static_permittivity": {"r²SCAN+rVV10": 38.6, "r²SCAN": 33.1, "PBEsol": 41.2, "LDA": 34.6, "HSE06": 29.2}, "static_permittivity's_principal_values": {"r²SCAN+rVV10": [21.0, 40.9, 53.9], "r²SCAN": [21.6, 35.8, 42.0], "PBEsol": [22.8, 43.7, 57.2], "LDA": [22.9, 37.8, 43.2], "HSE06": [21.0, 30.8, 35.8]}, "mean_optical_permittivity": {"r²SCAN+rVV10": 4.66, "r²SCAN": 4.61, "PBEsol": 5.06, "LDA": 5.09, "HSE06": 4.33}, "Hill_bulk_and_shear_moduli_GPa": {"r²SCAN+rVV10": [204, 66]}, "gap_eV": {"r²SCAN+rVV10": 4.93, "r²SCAN": 4.87, "PBEsol": 4.37, "LDA": 4.35, "HSE06": 5.98}, "lattice_constants_A": {"r²SCAN+rVV10": [5.067, 5.14, 5.066], "r²SCAN": [5.078, 5.171, 5.078], "PBEsol": [5.065, 5.132, 5.065], "LDA": [5.024, 5.072, 5.024], "HSE06": [5.083, 5.158, 5.105]}, "share_of_Hf_and_Zr_with_eight_bonds_of_those_that_vacancies_allow": {"r²SCAN+rVV10": 0.91, "r²SCAN": 0.47, "PBEsol": 0.91, "LDA": 0.91, "HSE06": 0.43}, "what_explains_them_in_r²SCAN+rVV10": {"volume_per_cation_site_A3": 32.99, "density_g_per_cm3": 10.051, "by_element": {"Y": {"coordination": 7.9, "bond_A": 2.322, "bader_charge_e": 2.27, "mean_born_charge_e": 3.97, "shift_against_O_pm_per_MV_per_cm": 1.59}, "Hf": {"coordination": 6.6, "bond_A": 2.134, "bader_charge_e": 2.74, "mean_born_charge_e": 5.22, "shift_against_O_pm_per_MV_per_cm": 1.83}, "Si": {"coordination": 4.0, "bond_A": 1.669, "bader_charge_e": 3.3, "mean_born_charge_e": 3.74, "shift_against_O_pm_per_MV_per_cm": -0.36}, "O": {"coordination": 3.2, "bond_A": 2.111, "bader_charge_e": -1.38, "mean_born_charge_e": -2.59}}, "largest_shear_stress_that_the_held_shape_leaves_GPa": 1.2, "anions'_mean_tetragonal_shift_along_a_b_c_A": [0.09, 0.23, 0.09], "vacancies'_and_guest_anions'_sites": [{"what": "anion vacancy", "bonded_sites": ["Hf", "Hf", "Hf", "Si"], "nearest_dopant_A": 2.4}], "effective_polar_frequency_per_cm": 212, "ions'_part_of_the_permittivity_33": {"linear": 42.7, "between fields of ±1 MV/cm": 43.1}}}, "monoclinic (P2₁/c)": {"mean_static_permittivity": {"r²SCAN+rVV10": 17.1, "r²SCAN": 17.5, "PBEsol": 18.1, "LDA": 17.3, "HSE06": 16.9}, "static_permittivity's_principal_values": {"r²SCAN+rVV10": [14.6, 17.3, 19.5], "r²SCAN": [15.0, 17.5, 20.0], "PBEsol": [15.4, 18.1, 20.7], "LDA": [14.7, 17.4, 19.8], "HSE06": [14.6, 16.9, 19.2]}, "mean_optical_permittivity": {"r²SCAN+rVV10": 4.45, "r²SCAN": 4.42, "PBEsol": 4.81, "LDA": 4.85, "HSE06": 4.15}, "Hill_bulk_and_shear_moduli_GPa": {"r²SCAN+rVV10": [189, 88]}, "gap_eV": {"r²SCAN+rVV10": 4.44, "r²SCAN": 4.53, "PBEsol": 3.97, "LDA": 3.91, "HSE06": 5.67}, "lattice_constants_A": {"r²SCAN+rVV10": [5.305, 5.118, 5.175], "r²SCAN": [5.332, 5.139, 5.177], "PBEsol": [5.304, 5.119, 5.175], "LDA": [5.248, 5.069, 5.139], "HSE06": [5.334, 5.151, 5.172]}, "what_explains_them_in_r²SCAN+rVV10": {"angles_deg": [90.0, 90.0, 99.3], "volume_per_cation_site_A3": 34.67, "density_g_per_cm3": 9.565, "by_element": {"Y": {"coordination": 6.5, "bond_A": 2.245, "bader_charge_e": 2.24, "mean_born_charge_e": 3.9, "shift_against_O_pm_per_MV_per_cm": 0.48}, "Hf": {"coordination": 6.5, "bond_A": 2.119, "bader_charge_e": 2.72, "mean_born_charge_e": 5.09, "shift_against_O_pm_per_MV_per_cm": 0.52}, "Si": {"coordination": 4.0, "bond_A": 1.677, "bader_charge_e": 3.3, "mean_born_charge_e": 3.97, "shift_against_O_pm_per_MV_per_cm": 0.11}, "O": {"coordination": 3.2, "bond_A": 2.096, "bader_charge_e": -1.38, "mean_born_charge_e": -2.53}}, "largest_shear_stress_that_the_held_shape_leaves_GPa": 2.1, "vacancies'_and_guest_anions'_sites": [{"what": "anion vacancy", "bonded_sites": ["Hf", "Hf", "Si"], "nearest_dopant_A": 2.1}], "effective_polar_frequency_per_cm": 341, "ions'_part_of_the_permittivity_33": {"linear": 12.8, "between fields of ±1 MV/cm": 12.8}}}}, "changes": {"from": "HfO2, stress-free", "the polar phase's mean static permittivity": {"r²SCAN+rVV10": 0.6, "r²SCAN": 0.3, "PBEsol": 0.4, "LDA": 1.0, "HSE06": 0.2, "methods_agree_on_the_sign": "too close to tell"}, "the polar phase's e33, in C/m²": {"r²SCAN+rVV10": 0.55, "r²SCAN": 0.44, "PBEsol": 0.51, "LDA": 0.64, "HSE06": 0.42, "methods_agree_on_the_sign": "yes"}, "the polar phase's d33 with its plane clamped, in pm/V": {"r²SCAN+rVV10": 1.36, "r²SCAN": 1.06, "PBEsol": 1.3, "LDA": 1.74, "HSE06": 0.95, "methods_agree_on_the_sign": "yes"}, "the tetragonal phase's mean static permittivity": {"r²SCAN+rVV10": -41.0, "r²SCAN": -89.0, "PBEsol": -44.2, "LDA": -21.6, "HSE06": -52.1, "methods_agree_on_the_sign": "yes"}, "the monoclinic phase's mean static permittivity": {"r²SCAN+rVV10": -0.2, "r²SCAN": -0.1, "PBEsol": -0.1, "LDA": -0.2, "HSE06": -0.1, "methods_agree_on_the_sign": "too close to tell"}}, "r²SCAN+rVV10_structure_of_the_polar_phase": {"cell_A": [[10.477, 0.0, 0.0], [0.0, 10.075, 0.0], [0.0, 0.0, 10.134]], "fractional_positions": {"Y": "0.9866 0.9904 0.9999; 0.4885 0.4953 0.5037", "Hf": "0.9832 0.9946 0.4936; 0.0227 0.7696 0.7377; 0.0130 0.7580 0.2524; 0.9858 0.4892 0.0033; 0.9868 0.4877 0.4993; 0.0179 0.2549 0.7382; 0.0183 0.2575 0.2488; 0.7678 0.9909 0.7502; 0.7640 0.9913 0.2484; 0.7353 0.7546 0.0034; 0.7353 0.7626 0.5032; 0.7641 0.4910 0.2498; 0.7214 0.2542 0.0025; 0.7393 0.2603 0.5022; 0.4836 0.9860 0.0030; 0.4882 0.9961 0.5014; 0.5159 0.7557 0.7507; 0.5162 0.7576 0.2516; 0.4796 0.4893 0.0043; 0.5130 0.2581 0.7545; 0.5171 0.2588 0.2569; 0.2714 0.9902 0.7515; 0.2665 0.9903 0.2507; 0.2302 0.7549 0.0018; 0.2361 0.7570 0.4965; 0.2627 0.4895 0.7528; 0.2661 0.4897 0.2513; 0.2312 0.2548 0.0020; 0.2396 0.2580 0.5009", "Si": "0.7528 0.5120 0.7354", "O": "0.8688 0.8352 0.8646; 0.8856 0.8603 0.6197; 0.8662 0.8572 0.3744; 0.8747 0.8456 0.1281; 0.8273 0.5937 0.6121; 0.9267 0.5940 0.3325; 0.8195 0.5889 0.0735; 0.8574 0.4424 0.8391; 0.8949 0.3416 0.6060; 0.8679 0.3562 0.3645; 0.8826 0.3496 0.1083; 0.9258 0.0998 0.8146; 0.8169 0.0883 0.5678; 0.9329 0.0903 0.3182; 0.8077 0.0900 0.0738; 0.6197 0.8842 0.8756; 0.6366 0.9031 0.6255; 0.6180 0.8905 0.3780; 0.6307 0.8920 0.1259; 0.6845 0.6349 0.8192; 0.5767 0.6718 0.5786; 0.6806 0.6532 0.3314; 0.5693 0.6562 0.0732; 0.5971 0.3767 0.8909; 0.6566 0.4066 0.6519; 0.6252 0.3884 0.3794; 0.6308 0.3929 0.1320; 0.6832 0.1570 0.8234; 0.5686 0.1716 0.5719; 0.6818 0.1548 0.3263; 0.5650 0.1562 0.0770; 0.3667 0.8513 0.8770; 0.3895 0.8586 0.6268; 0.3679 0.8562 0.3767; 0.3840 0.8510 0.1259; 0.4253 0.5935 0.8259; 0.3124 0.6003 0.5865; 0.4272 0.5929 0.3117; 0.3106 0.5868 0.0691; 0.3557 0.3580 0.8779; 0.3793 0.3514 0.6328; 0.3663 0.3517 0.3738; 0.3814 0.3514 0.1270; 0.4357 0.0881 0.8246; 0.3215 0.0894 0.5719; 0.4340 0.0881 0.3216; 0.3171 0.0847 0.0695; 0.1265 0.8857 0.8667; 0.1361 0.8926 0.6232; 0.1160 0.8941 0.3745; 0.1390 0.8836 0.1294; 0.1429 0.6346 0.8332; 0.0658 0.6596 0.5696; 0.1795 0.6560 0.3244; 0.0609 0.6575 0.0759; 0.1022 0.3796 0.8774; 0.1359 0.3950 0.6244; 0.1178 0.3926 0.3767; 0.1302 0.3996 0.1257; 0.1827 0.1536 0.8216; 0.0752 0.1543 0.5698; 0.1838 0.1579 0.3227; 0.0734 0.1639 0.0807"}}, "notes_on_the_results": {"doubts": ["In r²SCAN and HSE06 the tetragonal cell has distorted with the cell's own period, and only 43 to 47% of the Hf and Zr that could have eight bonds keep them. That can halve its permittivity. The other methods are in a less distorted form.", "The tetragonal phase's atoms moved further after its cell was relaxed, which leaves a stress of 1.8 GPa in r²SCAN."]}, "run_times": ["one phase's search with PET-MAD, and its r²SCAN+rVV10 relaxations in our DFT code, 6 runs (95 atoms): 534 to 4,171 s each on 8 vCPUs (AMD EPYC, AMD EPYC 9755, Intel Xeon).", "r²SCAN+rVV10 relaxations and responses to fields and strains, for 3 phases, in our DFT code (95 atoms): 3,203 s on 16 vCPUs (AMD EPYC).", "the phases relaxed again in r²SCAN, in our DFT code, with steps from PET-MAD (95 atoms): 283 s on 8 vCPUs (AMD EPYC).", "r²SCAN relaxations and responses to fields and strains, for 3 phases, in our DFT code (95 atoms): 1,680 s on 16 vCPUs (AMD EPYC).", "the phases relaxed again in PBEsol, in our DFT code, with steps from PET-MAD (95 atoms): 194 s on 8 vCPUs (Intel Xeon).", "PBEsol relaxations and responses to fields and strains, for 3 phases, in our DFT code (95 atoms): 3,000 s on 16 vCPUs (AMD EPYC).", "the phases relaxed again in LDA, in our DFT code, with steps from PET-MAD (95 atoms): 172 s on 8 vCPUs (AMD EPYC).", "LDA relaxations and responses to fields and strains, for 3 phases, in our DFT code (95 atoms): 2,007 s on 16 vCPUs (Intel Xeon).", "HSE06 relaxations and responses to fields and strains, for 3 phases, in our DFT code (95 atoms): 31,216 s on 16 vCPUs (Intel Xeon)."]}